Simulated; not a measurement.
{"formula": "Mo3Ga", "space_group": "Pm-3n", "property": "relaxed structure and ground state", "method": {"name": "HSEsol", "program": "dft", "in_general": "The crystal is relaxed with density functional theory in a plane-wave PAW code, using HSEsol, a hybrid of PBEsol with a quarter of exact exchange at short range, with spin. DFT starts from a learned potential's guess (PET-MAD or PET-OMat) where that lies near the starting structure, and from the starting structure too where the guess goes far. A few collinear magnetic orders are tried wherever a moment survives, and the relaxation keeps the starting symmetry unless such an order lowers it. All this is at 0 K, for perfectly ordered crystals, without zero-point energy, spin–orbit coupling, a Hubbard U or long-range dispersion forces. Here r²SCAN relaxes each crystal first and searches its magnetic orders. HSEsol then relaxes it again on a coarser k-mesh, and its energy is corrected to the usual mesh by the change that r²SCAN shows between the two. In HSE06, where we tested it, that leaves an error of about 2 meV per atom in an insulator, and up to 20 in a metal. Where both functionals give a crystal no moments and a gap of over 0.15 eV, and r²SCAN shows that the coarser mesh displaces its structure, that is corrected in the same way.", "caveats": ["HSEsol keeps HSE06's screening length, which HSE06's authors chose partly by its agreement with 13 solids' measured band gaps."]}, "notes": ["HSEsol began from r²SCAN's result, and ran on a coarser k-mesh. Its energy is corrected to the usual mesh by the change that r²SCAN shows between the two, which in a metal leaves it uncertain by 5 to 20 meV per atom."], "structure": {"cell": {"a": 4.883}, "sites": [["Mo", "6c", 0.25, 0, 0.5], ["Ga", "2a", 0, 0, 0]], "relaxed_in": "HSEsol", "starting_structure": "a measured one from the Crystallography Open Database", "before_relaxation": {"space_group": "Pm-3n", "cell": {"a": 4.945}, "sites": [["Mo", "6c", 0.25, 0, 0.5], ["Ga", "2a", 0, 0, 0]]}}, "values": {"volume_Å3_per_atom": 14.56, "density_g_per_cm3": 10.2, "formation_energy_eV_per_atom": -0.202, "band_gap_eV": 0.0, "magnetic_order": "none"}, "measured": ["Measured at 300 K: a = 4.945 Å (Routledge et al., Chemistry of Materials, 2021; COD 4003990). The relaxed volume is 3.7% smaller."], "notes_on_the_results": {"notes": ["Relaxed Mo₃Ga: space group Pm-3n, 8 atoms in the primitive cell, 14.56 Å³ per atom, 10.20 g/cm³", "Neighbours: Mo has 10 Mo (2 at 2.44 and 8 at 2.99 Å) and 4 Ga at 2.73 Å. Ga has 12 Mo at 2.73 Å [icosahedron].", "Formation energy: −0.202 eV per atom, from bcc Mo (space group Im-3m) and α-Ga (space group Cmce).", "Magnetism: no moments. No lower state with moments came from a search in r²SCAN, or from a start with high spins in HSEsol.", "r²SCAN had relaxed the crystal to 15.06 Å³ per atom.", "Band gap (HSEsol): none, so it is a metal."]}, "run_times": {"this_calculation": ["r²SCAN single point, 7 runs (8 atoms): from 3 s (5×5×5 k-mesh) to 5 s (686 k-points) on 4 vCPUs (AMD EPYC), summing to 31 s.", "r²SCAN relaxation (8 atoms, 500 k-points, 4 steps): 5 s on 4 vCPUs (AMD EPYC).", "HSEsol single point, 3 runs (8 atoms, 5×5×5 k-mesh): from 22 s (spin-polarised) to 24 s on 16 vCPUs, summing to 68 s.", "HSEsol relaxation (8 atoms, 5×5×5 k-mesh, 5 steps): 48 s on 16 vCPUs (AMD EPYC).", "Together these used 33 vCPU-minutes."]}}